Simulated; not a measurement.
{"formula": "TlLaBr", "space_group": "P-3m1", "property": "refractive index and optical absorption", "method": {"name": "r²SCAN with spin–orbit coupling, by independent particles, with the shift that would give HSE06's gap without the coupling, and without excitons, local fields or phonons", "program": "dft", "known_error": "In our tests it missed 15 measured gaps of compounds of Tl, Pb or Bi by 0.4 eV on average, mostly too low, and eight refractive indices were 4% too high."}, "notes": ["Each transition is smeared by 0.1 eV, which limits how well an onset is placed.", "Local fields would lower the index and the absorption most for light polarised perpendicular to its layers. In our tests on four layered semiconductors, that index less the one within the layers was 0.2 to 0.6 too high, so a large birefringence may be half the real one, and a small one many times too small or of the wrong sign. r²SCAN misplaces the f levels of La, so the transitions from or to them are unreliable.", "In our tests on five halides of Tl or Pb, HSE06's gap with the coupling was 0.4 to 1.0 eV narrower than the measured one.", "The remaining notes are on the crystal's structure and ground state.", "Without spin–orbit coupling, the gap in r²SCAN+rVV10 of a halide of Tl or Pb is typically about 10% too narrow.", "With spin–orbit coupling a gap in r²SCAN+rVV10 is usually too narrow, so it needn't be nearer the real one than the gap without."], "values": {"refractive_index_at_long_wavelengths": 3.54, "electronic_permittivity": 12.6, "refractive_index_at_589_nm": 3.6, "refractive_index_at_589_nm_by_polarisation": {"across c": 3.71, "along c": 3.39}, "birefringence_at_long_wavelengths": 0.441, "birefringence_at_589_nm": 0.323, "abbe_number": null, "onset_of_direct_absorption_at_1_per_μm_eV": 1.09, "onset_above_band_gap_eV": 0.62, "onset_of_direct_absorption_at_10_per_μm_eV": 1.42, "direct_absorption_at_589_nm_per_μm": 39, "efficiency_of_an_ideal_solar_cell_0.5_μm_thick_by_direct_absorption_percent": 8.6}, "structure": {"cell": {"a": 4.656, "c": 10.565}, "sites": [["Tl", "2d", "1/3", "2/3", 0.0533], ["La", "2c", 0, 0, 0.2128], ["Br", "2d", "1/3", "2/3", 0.6337]], "relaxed_in": "r²SCAN+rVV10", "starting_structure": "a calculated one from the Alexandria database"}, "ground_state": {"method": "r²SCAN+rVV10", "program": "dft", "energy_above_hull_meV_per_atom": 64, "magnetic_order": "none"}, "notes_on_the_results": {"notes": ["Every transition is moved up by 0.29 eV, which without the coupling would make the least direct gap 1.36 eV, as in HSE06. The coupling narrows r²SCAN's least direct gap by 0.30 eV, to 0.77 eV, which the shift makes 1.06 eV. It narrows r²SCAN's band gap by 0.12 eV, and the same change turns the 0.59 eV in HSE06 into 0.48 eV.", "Some polarisation reaches 1 per μm at 1.07 eV, and at 1.40 eV all of them do, a spread of 0.32 eV. By axis, it is first reached at 1.07 eV across c and 1.40 eV along c.", "Up to 8 eV, the mean ε₂, smoothed by 0.1 eV, has a peak of 15 at 1.8 eV.", "Light of 589 nm lies above the direct gap, so the index there is the real part of a complex one, which we haven't tested and which can change fast with the wavelength. The mean index doesn't rise from 656 nm to 486, where it is 3.80 and 2.95, so it has no Abbe number.", "Sunlight (AM1.5G) offers 66.8 mA/cm² above the band gap of 0.48 eV, of which a film 500 nm thick on a mirror, with no reflection at its front, absorbs 44.1 by direct transitions. With only the radiative loss of a perfect absorber with that gap, a film's efficiency would be 8.6%. With so indirect a gap a real film also absorbs with a phonon's help, as silicon does, and could be far more efficient.", "Without the coupling, by the same functional and shift, absorption would reach 1 per μm at 1.36 eV, which is 0.77 eV above its band gap of 0.59 eV; the spread between polarisations would be 0.19 eV; at 589 nm the absorption would be 55 per μm and the index 4.06; a film's efficiency would be 9.7%.", "The remaining notes are on the crystal's structure and ground state.", "The crystal's relaxation began in space group C2/m with 6 atoms in the primitive cell, and ended within 0.03 Å of the higher symmetry of space group P-3m1."]}, "run_times": {"this_property": ["r²SCAN single point, 2 runs (6 atoms): 7 s (50 k-points) and 15 s (192 k-points) on 4 vCPUs (Intel Xeon).", "r²SCAN single point with band energies (6 atoms, 120 k-points, bands at 165 k-points): 8 s on 16 vCPUs (Intel Xeon).", "r²SCAN single point with band energies (6 atoms, 120 k-points, bands at 17 k-points): 14 s on 4 vCPUs (Intel Xeon).", "HSE06 single point (6 atoms, 72 k-points): 22 s on 16 vCPUs (Intel Xeon).", "r²SCAN+SOC single point with band energies (6 atoms, 72 k-points, with a search for the band edges over many further k-points): 9 s on 16 vCPUs (Intel Xeon).", "r²SCAN+SOC ground state and band symmetries (6 atoms, 144 k-points): 42 s on 16 vCPUs (Intel Xeon).", "r²SCAN+SOC single point with independent-particle optics (6 atoms, 360 k-points, 2,880-point k-mesh for the optics, 180 bands): 11 min on 16 vCPUs (Intel Xeon).", "r²SCAN single point with independent-particle optics (6 atoms, 360 k-points, 2,880-point k-mesh for the optics, 90 bands): 68 s on 16 vCPUs (Intel Xeon).", "r²SCAN single point with independent-particle optics (6 atoms, 192 k-points, 96-point k-mesh for the optics, 90 bands, k·p interpolation between the k-points): 85 s on 4 vCPUs (Intel Xeon).", "Together these used 3.8 vCPU-hours."]}}